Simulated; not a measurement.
{"material": "amorphous Si₇₉Al₂₁ oxynitride with 70% N", "nominal_atomic_percent": {"Al": 8.74, "N": 40.88, "O": 17.52, "Si": 32.87}, "how_its_cells_were_made": "The learned potential PET-MAD-S 1.6 cooled 6 melts of about 100 atoms (starting temperature 3700 to 4300 K) at 81 to 94 K/ps, with its pressure corrected to DFT's, to 45% of their starting temperature, and then to 300 K in a few ps. VASP, in r²SCAN+rVV10 without spin, then relaxed each glass's atoms and volume at 0 K. Springs kept the hot anions from pairing. So fast a quench leaves more disorder than a real glass has, and the composition may really crystallise or unmix.", "cell": "Number 2 of 6. One cell's values scatter about the glass's.", "atoms_in_the_cell": {"Al": 9, "N": 41, "O": 18, "Si": 33}, "structure": {"method": "A learned potential's quench, last relaxed in r²SCAN+rVV10 by our DFT code.", "cubic_cell_side_angstrom": 10.407, "positions_angstrom": {"Al": [[9.06, 1.73, 3.97], [9.56, 4.34, 8.09], [0.72, 2.7, 3.08], [5.73, 5.75, 7.67], [8.93, 8.7, 7.0], [10.24, 4.53, 0.45], [6.5, 1.45, 3.27], [5.48, 1.98, 0.41], [4.03, 3.82, 5.42]], "N": [[3.21, 7.67, 0.34], [9.13, 8.49, 5.15], [2.29, 9.21, 8.75], [2.07, 1.11, 3.02], [6.91, 1.55, 1.47], [3.47, 4.84, 0.41], [8.27, 2.98, 8.12], [4.91, 0.49, 4.04], [3.89, 2.27, 6.49], [4.23, 8.03, 4.36], [7.3, 5.53, 2.8], [1.5, 10.18, 6.15], [8.0, 7.25, 0.72], [7.81, 0.35, 4.24], [2.79, 7.76, 6.6], [8.7, 3.69, 0.96], [5.22, 9.07, 9.27], [0.46, 1.71, 8.0], [6.75, 8.41, 3.15], [9.46, 8.4, 2.7], [9.1, 0.35, 7.08], [9.39, 5.85, 9.17], [0.57, 6.35, 4.23], [6.37, 1.51, 6.58], [9.33, 3.68, 3.64], [0.28, 1.38, 4.78], [1.69, 5.96, 8.55], [10.18, 4.49, 6.33], [3.97, 1.61, 1.42], [5.32, 6.93, 1.29], [4.37, 9.88, 6.75], [2.73, 3.35, 8.66], [2.82, 6.08, 2.74], [0.38, 7.83, 10.4], [10.09, 5.85, 1.8], [7.87, 8.07, 8.42], [0.17, 8.0, 7.54], [5.53, 2.55, 9.05], [5.0, 5.26, 4.58], [5.54, 7.41, 6.91], [2.7, 5.3, 5.75]], "O": [[1.08, 3.93, 1.76], [4.73, 9.42, 1.76], [3.57, 0.94, 8.91], [1.4, 4.08, 4.05], [6.48, 3.1, 3.84], [3.8, 2.96, 3.92], [6.64, 5.8, 9.13], [1.46, 1.77, 0.19], [7.65, 4.95, 5.33], [9.63, 1.52, 2.24], [7.06, 9.5, 6.57], [0.31, 3.73, 9.39], [1.97, 9.84, 0.98], [8.5, 2.37, 5.57], [4.0, 5.6, 8.11], [8.96, 1.2, 10.03], [1.26, 8.99, 3.86], [5.91, 4.15, 6.99]], "Si": [[4.33, 8.27, 6.08], [1.89, 8.63, 10.33], [1.6, 8.83, 7.22], [7.69, 0.61, 6.04], [1.38, 2.51, 9.16], [3.87, 9.83, 8.45], [6.6, 2.86, 7.73], [0.99, 5.1, 5.31], [6.37, 8.58, 7.86], [7.9, 6.73, 9.47], [8.91, 3.94, 5.3], [4.01, 2.36, 8.22], [8.72, 4.66, 2.37], [5.15, 9.09, 3.31], [10.39, 7.94, 4.11], [2.39, 0.95, 1.23], [9.17, 1.55, 8.45], [3.75, 1.62, 3.13], [4.86, 0.95, 5.98], [1.36, 0.1, 4.39], [8.21, 9.03, 3.79], [1.19, 5.36, 2.8], [3.73, 6.3, 4.18], [9.62, 7.48, 1.27], [6.86, 7.0, 2.0], [8.52, 1.99, 1.04], [2.94, 4.92, 9.3], [0.29, 0.94, 6.49], [6.52, 4.72, 4.13], [2.73, 6.23, 7.22], [3.69, 6.24, 1.22], [0.28, 6.94, 8.87], [4.76, 8.36, 0.46]]}}, "density": {"method": "The volume that VASP's r²SCAN+rVV10 gave after the learned potential's quench.", "known_error": "It was 4% from the measured density (root mean square) in 45 oxide glasses and dense films.", "g_per_cm3": 2.99}, "thermal_conductivity": {"method": "Calculated by the harmonic theory of Allen and Feldman, in r²SCAN+rVV10 without spin, by our plane-wave PAW DFT code. That relaxed the cell's atoms again at its volume, to 0.003 eV/Å, and found its force constants by perturbation theory, at 500 eV and Γ. They were interpolated to 4×4×4 wavevectors, with the long-ranged forces of the Born charges. A mode's diffusivity sums its couplings to the others by the heat flux, and we gave that sum's delta function a Gaussian's standard deviation of 1.7 meV, which is four spacings of the lower half of the modes. The modes have Bose–Einstein statistics, and the structure is frozen at every temperature. Anharmonicity, the long free paths of sound waves, any electrons' heat and a film's interfaces are left out.", "known_error": "It usually reads low, and it failed its check on films. For about 55 bulk oxide glasses at room temperature, it gave a median 0.8 of the measured value, and 0.65 to 1.1 for eight in ten. About a quarter of those were measured as diffusivities, which we multiplied by our own heat capacities. For 19 oxide and nitride films the median was 0.8 too, but that range was 0.5 to 1.6, and it predicted the changes between one laboratory's films no better than assuming none. In–Zn and In–Ga–Zn oxides read 0.45 to 0.75, and no oxide of Hf or Zr could be checked. Other temperatures are nearly unchecked, and the cold values can be much lower still, as Si₃N₄'s was at 100 K.", "cautions": ["Some of these results are doubtful; see the notes after them."], "at_300_k_w_per_m_k": 1.36, "along_x_y_and_z_at_300_k_w_per_m_k": [1.48, 1.2, 1.39], "by_temperature_w_per_m_k": {"100 K": 0.492, "150 K": 0.8, "200 K": 1.04, "250 K": 1.22, "300 K": 1.36, "400 K": 1.54, "500 K": 1.65, "600 K": 1.72}, "notes_on_the_results": {"cautions": ["In this cell, halving or doubling the Gaussian changes the value at 100 K by 14%."]}}, "dielectric_response": {"method": "Perturbation theory in r²SCAN+rVV10 by our DFT code, on a shifted 2×2×2 mesh, with the ions' part from the harmonic modes at Γ. One soft mode can dominate that part in a cell.", "known_error": "These weren't themselves checked against measurements. In 356 oxide cells both constants were a median 2% above those of a method in VASP, whose static constant erred by about 25% against measured oxides. That one was 1.6 to 1.8 times too high for five of nine films with much La or Zr, and only 0.4 to 0.6 of the four highest measured constants, those of Nb₂O₅, SrTa₂O₆, LaLuO₃ and a bismuth borate.", "electronic_dielectric_constant": 3.66, "static_dielectric_constant": 8.48, "mean_born_charges_e": {"Al": 2.86, "N": -2.35, "O": -2.01, "Si": 3.23}}, "run_times": ["r²SCAN+rVV10 relaxation, perturbation theory with a field and Allen–Feldman sums in our DFT code (101 atoms): 340 s on 16 vCPUs (AMD EPYC)."]}